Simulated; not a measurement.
{"formula": "Ni2RuCu", "space_group": "P4/mmm", "property": "relaxed structure and formation energy", "method": {"name": "r²SCAN", "program": "dft", "known_error": "On magnetic metals in our tests, it missed measured formation enthalpies by 0.08 eV per atom and volumes by 2% on average. Its competing phases and elements may have used any of our builds. Put on one zero, their energies agreed within 0.13 meV per atom in nine of ten, but about one magnetic run in fifty ended in another state."}, "notes": ["A learned potential took the relaxation's first steps, and DFT finished it. No distortion of lower symmetry was looked for, except any that an order of spins or orbitals brings, so the crystal may be unstable against one.", "The hull is built from a list of measured and predicted phases of these elements, in the same method. Most of those were relaxed by a learned potential and then loosely by DFT, which in a few left the potential's cell as it was.", "In our tests the cohesive energies of 22 transition metals missed by 0.4 eV per atom on average, and a compound carries its elements' errors in proportion.", "The states at the Fermi level are averaged over about 0.1 eV.", "The formation energy is relative to ferromagnetic fcc Ni, hcp Ru and fcc Cu.", "Our list of phases has no other structure of this formula, so none was compared.", "The calculation leaves out spin–orbit coupling, which is strong on Ru, and can change or remove the moments, and with them the order and any gap."], "caution": "Some of these results are doubtful; see the notes after them.", "structure": {"cell": {"a": 2.563, "c": 7.02}, "sites": [["Ni", "2g", 0, 0, 0.2549], ["Ru", "1c", 0.5, 0.5, 0], ["Cu", "1d", 0.5, 0.5, 0.5]], "relaxed_in": "r²SCAN", "before_relaxation": {"source": "a calculated one from the Alexandria database", "space_group": "P4/mmm", "cell": {"a": 2.61, "c": 7.032}, "sites": [["Ni", "2g", 0, 0, 0.2536], ["Ru", "1c", 0.5, 0.5, 0], ["Cu", "1d", 0.5, 0.5, 0.5]]}}, "values": {"formation_energy_eV_per_atom": 0.101, "energy_above_hull_meV_per_atom": 101, "cohesive_energy_eV_per_atom": 4.77, "band_gap_eV": 0.0, "states_at_fermi_level_per_eV_per_atom": 0.8, "unenhanced_sommerfeld_coefficient_mJ_per_K2_per_mol_of_atoms": 1.89, "density_g_per_cm3": 10.16, "volume_Å3_per_atom": 11.53, "magnetic_order": "ferromagnetic", "kind_of_order_is_decided_in_this_method": false, "net_moment_μB_per_formula_unit": 1.08, "dimensions_of_bonding": 3, "is_polar": false, "nearest_neighbours_Å": {"Ni–Cu": 2.5, "Ni–Ru": 2.55}, "neighbours": {"Ni": "4 Cu at 2.50 Å, 4 Ru at 2.55 Å and 4 Ni at 2.56 Å [cuboctahedron]", "Ru": "8 Ni at 2.55 Å and 4 Ru at 2.56 Å [cuboctahedron]", "Cu": "8 Ni at 2.50 Å and 4 Cu at 2.56 Å [cuboctahedron]"}, "shortest_distances_of_other_pairs_Å": {"Ru–Cu": 3.51}, "lowest_mixture_of_other_formulas": [{"formula": "Ni", "share_of_atoms": 0.5}, {"formula": "Cu", "share_of_atoms": 0.25}, {"formula": "Ru", "share_of_atoms": 0.25}], "energy_above_that_mixture_meV_per_atom": 101}, "notes_on_the_results": {"notes": ["The magnetic order is undecided, since the lowest states are too close to rank with confidence. DFT often gives a metal weak moments that the real one lacks, so this one's may not be real."]}, "run_times": {"relaxation_and_ground_state": ["The learned potential PET-OMat, first guess at the structure, which DFT may not use (4 atoms): 7 s on 4 vCPUs (Intel Xeon).", "r²SCAN single point, 10 runs: from 8 s (4 atoms, 968 k-points, light settings) to 64 s (8 atoms, 486 k-points, spin-polarised, light settings) on 4 vCPUs (Intel Xeon), summing to 3.3 min.", "r²SCAN single point (8 atoms, 2,352 k-points, spin-polarised): 21 s on 16 vCPUs (AMD EPYC).", "r²SCAN relaxation, 2 runs (4 atoms): 13 s (800 k-points, 7 steps) and 27 s (784 k-points, spin-polarised, 5 steps) on 4 vCPUs (Intel Xeon).", "r²SCAN relaxation, 4 runs: from 9 s (4 atoms, 4,704 k-points, 6 steps) to 45 s (8 atoms, 2,352 k-points, spin-polarised, 6 steps) on 16 vCPUs (AMD EPYC), summing to 93 s.", "r²SCAN single point, 5 runs (8 atoms, spin-polarised, light settings): from 2.6 min (512 k-points) to 4.6 min (486 k-points) on 4 vCPUs (Intel Xeon), summing to 18 min.", "r²SCAN single point, 2 runs (8 atoms, spin-polarised, light settings): 24 s (486 k-points) and 30 s (512 k-points) on 16 vCPUs (AMD EPYC).", "r²SCAN single point with band energies (4 atoms, 4,704 k-points, bands at 403 k-points, spin-polarised): 11 s on 16 vCPUs (AMD EPYC).", "Together these used 2.3 vCPU-hours."]}}